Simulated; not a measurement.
{"formula": "Rb3Nb2AsSe11", "space_group": "Cc", "property": "the gap and the moments in a hybrid functional", "method": {"name": "a hybrid functional, starting from the crystal as relaxed in r²SCAN+rVV10", "program": "dft", "settings": {"hybrid": "B3LYP"}, "run_in": "B3LYP", "as_run": ["The DFT code calculated the crystal as relaxed in r²SCAN+rVV10, with no atom moved, in B3LYP, which has 20% exact exchange at every range, with parameters fitted to molecules."], "in_general": "Bands and any moments are made self-consistent in the hybrid from the ground state's magnetic order, with atoms held and without spin–orbit coupling. The less a crystal screens, the more exact exchange it needs. In our tests against 125 nonmagnetic solids' measured gaps, HSE06 was mostly nearer where PBE0 gave under 5 eV, which averaged 0.5 too wide. PBE0 was nearer above. Beyond 6.5 eV both fell short. The DFT code gives the levels and the moments, and our own scripts find the band edges among them."}, "notes": ["The DFT code calculated the crystal as relaxed in r²SCAN+rVV10, with no atom moved, in B3LYP, which has 20% exact exchange at every range, with parameters fitted to molecules."], "structure": {"cell": {"a": 15.099, "b": 13.216, "c": 10.045, "beta": 99.97}, "sites": [["Rb", "4a", 0, 0.0676, 0], ["Rb", "4a", 0.1114, 0.4211, 0.7562], ["Rb", "4a", 0.2482, 0.0783, 0.6703], ["Nb", "4a", 0.1993, 0.2283, 0.2735], ["Nb", "4a", 0.3822, 0.2957, 0.0871], ["As", "4a", 0.4641, 0.1577, 0.8219], ["Se", "4a", 0.0334, 0.168, 0.6738], ["Se", "4a", 0.0882, 0.3101, 0.0775], ["Se", "4a", 0.1176, 0.343, 0.4311], ["Se", "4a", 0.1298, 0.0792, 0.3315], ["Se", "4a", 0.2028, 0.2056, 0.0145], ["Se", "4a", 0.296, 0.4635, 0.0263], ["Se", "4a", 0.3052, 0.4059, 0.2493], ["Se", "4a", 0.3307, 0.2514, 0.4792], ["Se", "4a", 0.3679, 0.1613, 0.2927], ["Se", "4a", 0.3948, 0.3198, 0.8294], ["Se", "4a", 0.3943, 0.1, 0.0102]], "relaxed_in": "r²SCAN+rVV10", "starting_structure": "a measured one from the Crystallography Open Database"}, "values": {"band_gap_by_B3LYP_in_eV": 2.36}, "notes_on_the_results": {"notes": ["Band gap (B3LYP): 2.36 eV, indirect, from Γ to a point near k = (0.88, 0.06, −0.54). The least direct gap is 2.43 eV, at a point near k = (0.67, 0, 0.42). r²SCAN+rVV10's own gap is 1.43 eV, and its least direct gap is 1.50 eV. Here k is in the reciprocal axes of the conventional cell."]}, "run_times": {"this_calculation": ["B3LYP single point with band energies (34 atoms, 8 k-points, bands at 5 k-points): 3.7 min on 32 vCPUs (Intel Xeon)."]}}